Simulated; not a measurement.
{"formula": "Ag2SnSe2S", "space_group": "Cmc2_1", "property": "point defect", "of": {"defect": "Se vacancy"}, "method": {"name": "HSE06 supercell at one k-point, with the atoms held where r²SCAN+rVV10 left them after a search in PBEsol, and corrected for its size", "program": "VASP 6.6.1, with our DFT code for the band gap and the permittivities, and pydefect 0.10.1 for the correction", "known_error": "Seven anion vacancies' levels were 0.5 eV from measured ones on average."}, "notes": ["VASP then ran HSE06 on one of the defect's structures and on the perfect cell, with the atoms held. Those are the states that were stable in r²SCAN or might become so, and the hybrid hasn't tested any other charge. The valence-band top is the perfect cell's highest level, moved by r²SCAN's step from its k-point to the true top, and the gap of 0.8 eV is HSE06's by our DFT code. These values leave out spin–orbit coupling, which hardly changes the ground state's gap.", "The remaining notes are on the crystal's structure and ground state.", "r²SCAN+rVV10 puts Cu's and Ag's filled d levels too high, so such a compound's gap is typically 0.6 to 1.1 eV too narrow, and can close."], "caution": "Some of these results are doubtful; see the notes after them.", "structure": {"cell": {"a": 12.493, "b": 7.324, "c": 6.826}, "sites": [["Ag", "8b", 0.1465, 0.1598, 0], ["Sn", "4a", 0, 0.3315, 0.4779], ["Se", "8b", 0.1699, 0.178, 0.3801], ["S", "4a", 0, 0.3517, 0.8466]], "relaxed_in": "r²SCAN+rVV10", "starting_structure": "a calculated one from the Alexandria database"}, "values": {"host_band_gap_eV": 0.81, "stable_charges": [0], "further_charges_may_be_stable": true, "transition_levels": []}, "ground_state": {"method": "r²SCAN+rVV10", "program": "our DFT code", "energy_above_hull_meV_per_atom": 39, "magnetic_order": "none"}, "notes_on_the_results": {"notes": ["Charges from +2 to 0 were calculated, in a supercell of 48 atoms whose images lie 10.0 Å apart. There, at one mean-value k-point, away from Γ, VASP relaxed six defect structures with PBEsol, and then, with r²SCAN+rVV10, the best at each charge that the defect held. A relaxation stops, often at its first step in the second functional, once it is predicted to gain under 4 meV more in the first or 8 meV in the second, and that gain is counted. One that runs out of steps may have up to 50 meV left. The size correction (after Kumagai and Oba) uses a static permittivity of 10.4 to 13.2 by axis, from our DFT code's perturbation theory with r²SCAN. That functional gives this crystal a direct gap of only 0.35 eV, so the permittivity is a rough one, from a coarse k-mesh that avoids the points of high symmetry.", "The defect is neutral at every Fermi level, with no level found in the gap. No positive state was found to be stable in the gap. No negative state was found to be stable in the gap.", "Counting from the valence-band top, the study from r²SCAN+rVV10's energies, in the same gap, has no level in the gap.", "At a charge of 0, its nearest Sn (at first 2.49 Å away) moves about 0.65 Å inwards, and its 3 nearest Ag (at first 2.61 to 2.71 Å away) move about 0.65 Å outwards.", "No run was made at a negative charge, since the search stops where PBEsol shows no level of the defect's own for more electrons, so such a state isn't ruled out."]}, "run_times": {"this_property": ["Our DFT code, r²SCAN single point, 2 runs (12 atoms): 26 s (36 k-points) and 39 s (120 k-points) on 4 vCPUs (Intel Xeon).", "Our DFT code, r²SCAN single point with band energies (12 atoms, 72 k-points, bands at 84 k-points): 13 s on 16 vCPUs (AMD EPYC).", "Our DFT code, r²SCAN single point with band energies, 2 runs (12 atoms): 22 s (64 k-points, bands at 4 k-points) and 36 s (72 k-points, bands at 8 k-points) on 4 vCPUs.", "Our DFT code, HSE06 single point with band energies, 2 runs (12 atoms, 60 k-points): 3.0 min (bands at 1 k-point) and 5.2 min (bands at 5 k-points) on 16 vCPUs (AMD EPYC).", "Our DFT code, HSE06 single point (12 atoms, 60 k-points): 1.9 min on 16 vCPUs (AMD EPYC).", "Our DFT code, r²SCAN DFPT permittivity and Born charges with their ground state (12 atoms, 36 k-points): 4.1 min on 16 vCPUs (AMD EPYC).", "Our DFT code, r²SCAN DFPT Γ-point phonons with their ground state (12 atoms, 36 k-points): 16 min on 16 vCPUs (AMD EPYC).", "pydefect, finite-size charge corrections, 3 runs: 2 s each on 4 vCPUs (Intel Xeon), summing to 6 s.", "Its runs, timed or not, include those on the perfect crystal, and the semilocal search for the defect's structures."]}}